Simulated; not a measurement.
{"formula": "Sn3Se4", "space_group": "R-3m", "property": "lattice thermal conductivity", "of": {"temperature_K": 600}, "method": {"name": "the phonons' Boltzmann equation with three-phonon, four-phonon and isotope scattering but none by electrons, and wave-like tunnelling between branches, on forces from r²SCAN+rVV10", "program": "The DFT code, phono3py 4.13 and FourPhonon 1.3, with our own scripts for the force constants", "known_error": "In our tests near 300 K, some in PBEsol, crystals that were too anharmonic for this method or had imaginary modes came out at 0.3 to 4 times the measured value."}, "notes": ["An element's sites are numbered in the order in which the structure lists them.", "The supercells' electrons are smeared by 0.2 eV, which weakens any anomaly that comes from the Fermi surface.", "Wavevectors q are in the reciprocal axes of the conventional cell.", "The values leave out spin–orbit coupling."], "caution": "Some of these results are doubtful; see the notes after them.", "values": {"conductivity_W_per_m_K": null}, "structure": {"cell": {"a": 4.046, "c": 39.178}, "sites": [["Sn", "3a", 0, 0, 0], ["Sn", "6c", 0, 0, 0.2409], ["Se", "6c", 0, 0, 0.1295], ["Se", "6c", 0, 0, 0.3756]], "relaxed_in": "r²SCAN+rVV10", "starting_structure": "a calculated one from the Alexandria database"}, "ground_state": {"method": "r²SCAN+rVV10", "program": "dft", "energy_above_hull_meV_per_atom": 39, "magnetic_order": "none"}, "notes_on_the_results": {"notes": ["The conductivity isn't settled, since in displacements as large as thermal motion's at 600 K the cubic forces are 34.3% of the harmonic ones, and we trust force constants of the lattice at rest only up to 30%. Its phonons' widths are on average 5.7% of their frequencies. The fitted force constants give no imaginary phonon.", "The solution itself came to 0.90 W/(m K), as a mean over directions. That and the figures below may be far off, and count as no values. In our tests, crystals that were too anharmonic mostly came out at 0.4 to 0.9 times their measured conductivities, but CuI at 4 times. The force constants were fitted to the forces in 114 randomly displaced supercells, without the long-range forces of Born charges, which need a gap.", "By direction, the solution came to 1.21 W/(m K) in the plane of a and b, and 0.28 along c. The lowest isn't settled, since much of it is tunnelling between modes, which this method overestimates across weakly bound layers or chains.", "In r²SCAN+rVV10 the crystal has no gap, or one of under 0.1 eV. Heat that electrons carry, which is most of a good metal's, is left out, and so is their scattering of phonons. In our test, InAs, InSb and black phosphorus, whose calculated gaps are under 0.1 eV, came within 13% of their measured conductivities. Cu, TiC and θ-TaN came within 15% of the lattice's part in published calculations that have that scattering, but W was 4 times as high. Al was about 2 to 3.5 times as high as published even without it. TiN, HfN, TaC and NbC, which were checked for their high values, were 4 to 9 times as high as published lattice parts.", "The heat capacity is 1.56 MJ/(m³ K). In displacements as large as classical thermal motion's, the cubic forces are 34% of the harmonic ones. The strongest bonds set that figure, which says little of a loosely held atom. Over all the modes, most of which carry little heat, the phonons' widths are on average 5.7% of their frequencies, and would be 3.6% without four-phonon scattering. Four-phonon collisions make 14% of the scattering of those that carry the heat.", "Half of the heat is carried by phonons below 40 cm⁻¹, and nine tenths below 76, in a spectrum that reaches 200 and whose widest gap runs from 154 to 167. Half is carried by free paths of over 6.3 nm, in modes that hold 3.0% of the heat capacity. Half is carried by phonons that are faster than 1.5 km/s, and half by those that live longer than 3.8 ps. These medians follow whichever modes still carry the heat, so more scattering can raise them.", "By frequency, 17% of the heat is carried below 20 cm⁻¹, and from there, in steps of 10 cm⁻¹, the shares are 19, 13, 14, 12, 10, 5, 2 and 1%, with 4% above 100. By branch, counted from the lowest at each wavevector, the first 6 carry 20, 24, 22, 10, 8 and 3%, and the other 15 together 14%.", "These are the 8 modes with the largest shares of the heat on this mesh of 1,521 wavevectors, each with its number of equivalent wavevectors, its frequency, speed and lifetime, and their joint share: branch 3 at q = (1/13, 0, 0), ×6, 25 cm⁻¹, 3.1 km/s, 14 ps, 3.4%; branch 3 at q = (0, 1/13, 1/3), ×6, 24 cm⁻¹, 2.9 km/s, 12 ps, 2.4%; branch 2 at q = (1/13, 0, 0), ×6, 13 cm⁻¹, 1.8 km/s, 28 ps, 2.3%; branch 2 at q = (0, 1/13, 1/3), ×6, 15 cm⁻¹, 1.8 km/s, 28 ps, 2.0%; branch 2 at q = (1/13, 0, 1/3), ×6, 14 cm⁻¹, 1.8 km/s, 20 ps, 1.6%; branch 3 at q = (1/13, 0, 1/3), ×6, 26 cm⁻¹, 2.9 km/s, 7.0 ps, 1.4%; branch 1 at q = (0, 1/13, 1/3), ×6, 12 cm⁻¹, 1.8 km/s, 15 ps, 1.2%; branch 1 at q = (1/13, 0, 0), ×6, 10 cm⁻¹, 1.8 km/s, 11 ps, 1.1%. The modes nearest Γ also stand for the longer waves that the mesh misses, so their shares, and those of the lowest frequencies, depend on the mesh.", "It would be 17% higher without four-phonon scattering, the same with one isotope of each element, and 6% lower by relaxation times, which treat every collision as resisting the flow. Tunnelling between modes gives 16% of it, or 0.15 W/(m K), which is left out of the shares of the heat above. Our own correction for the longest sound waves, which phono3py's mesh samples poorly, gives 6% of the conductivity. In grains of 100 nm, whose walls scatter every phonon, it is 0.81 W/(m K), or 90% as much. Of the heat in those grains, tunnelling aside, half is carried below 43 cm⁻¹ and nine tenths below 78, and the lowest three branches carry 62%. Tunnelling isn't calculated again for the mean values without four-phonon scattering, with one isotope of each element and in grains, but is held at 0.15 W/(m K).", "By the fitted force constants, the lowest optical mode at Γ is 29 cm⁻¹, moving the atoms mostly perpendicular to c, with 61% of its kinetic energy on Sn (61% on Sn2) and 39% on Se (35% on Se1); and the lowest mode of the waves that double the cell, at q = (0, 0, 3/2), is 12 cm⁻¹, moving the atoms mostly perpendicular to c, with 54% of its kinetic energy on Sn (34% on Sn2 and 20% on Sn1) and 46% on Se (24% on Se2 and 22% on Se1). Under 40 cm⁻¹ the fit can be off by tens of cm⁻¹, and can hide a weak instability.", "At 600 K its phonons are strongly damped. Heat then also shifts their frequencies, which is left out, and can change the value by a third or more.", "A separate calculation of its harmonic spectrum, by frozen waves, found no imaginary mode at its own wavevectors."]}, "run_times": {"this_property": ["Drawing of randomly displaced supercells: 1 s on 4 vCPUs (AMD EPYC).", "r²SCAN+rVV10 single point, 118 runs: from 14 s (21 atoms, 36 k-points) to 64 s (35 atoms, 54 k-points) on 16 vCPUs (AMD EPYC), summing to 49 min.", "phono3py and FourPhonon, phonon Boltzmann transport with three-phonon scattering and randomly sampled four-phonon processes, after a fit of force constants to given forces (7 atoms, 1,521 three-phonon q-points): 3.8 min on 16 vCPUs (AMD EPYC).", "Together these used 14 vCPU-hours."]}}